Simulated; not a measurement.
{"formula": "TbErNCl3", "space_group": "C2/m", "property": "refractive index and optical absorption", "method": {"name": "r²SCAN+rVV10 by independent particles, moved to HSE06's gap, without excitons, local fields, phonons or spin–orbit coupling", "program": "our DFT code", "known_error": "We have no test with 4f electrons held in the core, and in our tests on 54 other crystals with direct gaps over 1.2 eV, it missed the refractive index measured below the gap by 3% on average."}, "notes": ["The 4f electrons of Tb and Er are held in the core, so every transition from or to them is missing, and the real crystal can absorb light below these onsets.", "The onsets share the error of HSE06's gap. In our tests on six semiconductors with 4f electrons in the core, HSE06's gap was narrower than the measured one, mostly an edge of absorption, by 0.35 eV on average and by up to 0.6.", "Coordinates of k are in the reciprocal axes of the conventional cell.", "The remaining notes are on the crystal's structure and ground state.", "Tb and Er are calculated as trivalent, with their 4f electrons held in the core, so those moments and levels are left out. Their PAW files are pslibrary's, regenerated with an added f projector that was set by agreement with VASP.", "The gap in r²SCAN+rVV10 is usually too narrow, but the 4f levels that are left out, above all Pr's and Tb's, can really lie inside a wide gap, and make the real one narrower still."], "caution": "The crystal's structure or ground state is in some doubt; see the notes after the results.", "values": {"refractive_index_at_long_wavelengths": 2.0, "electronic_permittivity": 3.98, "refractive_index_at_589_nm": 2.05, "refractive_index_at_589_nm_by_polarisation": {"at 24° from a": 2.0, "along b": 2.06, "at 53° from c": 2.07}, "birefringence_at_long_wavelengths": 0.059, "birefringence_at_589_nm": 0.067, "abbe_number": 28, "onset_of_direct_absorption_at_1_per_μm_eV": 3.93, "onset_above_band_gap_eV": 0.85, "onset_of_direct_absorption_at_10_per_μm_eV": 4.66, "direct_absorption_at_589_nm_per_μm": 0, "efficiency_of_an_ideal_solar_cell_0.5_μm_thick_by_direct_absorption_percent": 0.1}, "structure": {"cell": {"a": 15.341, "b": 3.8, "c": 10.318, "beta": 118.96}, "sites": [["Tb", "4i", 0.1366, 0, 0.2938], ["Er", "4i", 0.4114, 0, 0.0479], ["N", "4i", 0.425, 0, 0.8445], ["Cl", "4i", 0.0551, 0, 0.7461], ["Cl", "4i", 0.2265, 0, 0.1122], ["Cl", "4i", 0.3399, 0, 0.4836]], "relaxed_in": "r²SCAN+rVV10", "starting_structure": "a calculated one from the Open Quantum Materials Database"}, "ground_state": {"method": "r²SCAN+rVV10", "program": "our DFT code", "energy_above_hull_meV_per_atom": 1, "magnetic_order_without_4f_moments": "none"}, "notes_on_the_results": {"notes": ["Every transition is moved up by 0.80 eV, which makes the least direct gap 3.85 eV, as in HSE06. The band gap in HSE06 is 3.08 eV, and without phonons nothing is absorbed between the two.", "The transition across r²SCAN+rVV10's least direct gap, at the zone-boundary point k = (1, 0, 0), is forbidden or nearly so: its Kane energy 2|p|²/m is under 0.01 eV. The first transition at that point whose mean Kane energy is 1 eV or more lies 0.63 eV higher.", "Some polarisation reaches 1 per μm at 3.87 eV, and at 4.09 eV all of them do, a spread of 0.22 eV. The first polarisation lies at 7° from a and the last at 52° from c, 60° apart.", "Up to 11 eV, the mean ε₂, smoothed by 0.1 eV, has peaks of 1.3 at 4.8 eV, 4.1 at 6.7 eV and 6.1 at 9.8 eV.", "Sunlight (AM1.5G) offers 1.4 mA/cm² above the band gap of 3.08 eV, of which a film 500 nm thick on a mirror, with no reflection at its front, absorbs 0.0 by direct transitions. With only the radiative loss of a perfect absorber with that gap, a film's efficiency would be 0.1%. With so indirect a gap a real film also absorbs with a phonon's help, as silicon does, and could be far more efficient.", "The remaining notes are on the crystal's structure and ground state.", "The crystal's strongest bonds, judged by their lengths, formed layers before its relaxation, and now form a three-dimensional network."]}, "run_times": {"this_property": ["Our DFT code, HSE06 single point with band energies (12 atoms, 36 k-points, bands at 3 k-points): 1.9 min on 16 vCPUs (Intel Xeon).", "Our DFT code, r²SCAN+rVV10 single point with independent-particle optics (12 atoms, 81 k-points, 118 bands, k·p interpolation between the k-points): 84 s on 4 vCPUs (Intel Xeon).", "Our DFT code, r²SCAN+rVV10 single point with independent-particle optics (12 atoms, 81 k-points, 1 k-point for the optics, 44 empty bands): 48 s on 4 vCPUs (Intel Xeon).", "Together these used 39 vCPU-minutes."]}}